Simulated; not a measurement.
{"formula": "Ba2SrAg2", "space_group": "P4/mbm", "property": "Bader charges", "method": {"name": "r²SCAN, with Bader's analysis of the density", "program": "our DFT code", "known_error": "In our tests on over 100 crystals, our DFT code's and VASP's mean charges of an element differed by 0.01 e in the median, and by about 0.3 e at most, in perchlorates, where our DFT code's match a calculation with all the electrons."}, "notes": ["A Bader charge is not an oxidation state: in a salt it's usually smaller, and in an alloy it also counts how the atoms share the space.", "Our own script averages the atoms' charges, and gives any maximum of the density on a bond between two like atoms of a non-metal or metalloid to those atoms.", "Electrons between the atoms, as in an electride, count as an atom's unless the density has a maximum there."], "structure": {"cell": {"a": 8.908, "c": 4.856}, "sites": [["Ba", "4g", 0.168, 0.668, 0], ["Sr", "2b", 0, 0, 0.5], ["Ag", "4h", 0.3814, 0.8814, 0.5]], "relaxed_in": "r²SCAN", "starting_structure": "a calculated one from the Open Quantum Materials Database"}, "values": {"mean_charges_e": {"Ba": 1.01, "Sr": 0.64, "Ag": -1.33}, "mean_basin_volumes_Å3": {"Ba": 34.8, "Sr": 37.1, "Ag": 43.0}}, "ground_state": {"method": "r²SCAN", "program": "our DFT code", "energy_above_hull_meV_per_atom": 7, "magnetic_order": "none"}, "run_times": {"this_property": ["Our DFT code, r²SCAN single point with Bader charges (10 atoms, 250 k-points): 33 s on 4 vCPUs (AMD EPYC)."]}}